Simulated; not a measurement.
{"formula": "C10H17NO5S", "space_group": "P-1", "property": "orbital make-up of the electronic states", "method": {"name": "r²SCAN+rVV10, with Löwdin's projections of the states", "program": "our DFT code", "known_error": "In our tests on 61 crystals, our DFT code and VASP agreed within 0.05 eV on a centre and 1 point on a share nine times in ten, but another choice of orbitals often changes a share by 10 to 60% of itself, and typically moves a centre by 0.1 eV, or by 0.3 for an early metal's d and 0.7 for a metal's p."}, "notes": ["Our DFT code projects the states on free atoms' orbitals, made orthogonal by Löwdin's method, and our own script averages over energy, so counts and shares are approximate.", "A shell's centre is the mean energy of the middle 80% of its filled states, over all its element's atoms, and its marks are the means around their 10% and 90% points. Its count includes its share of the bonds, so a formally empty shell has one too.", "Energies are from the valence-band top, and states are counted down to −12 eV. A shell may have gaps between its marks, so its centre is a mean and needn't be a level. Weight in a distant band can pull a mark far out, and the centre too.", "The shares of the highest filled and the lowest empty state are means over any states that are degenerate with them. Those within 0.3 eV can differ, since a flatter band nearby can outweigh that state.", "The rest of the states lies in shells that aren't named, such as most elements' outer s, or in no orbital, as between the atoms.", "The remaining notes are on the crystal's structure and ground state.", "In a crystal of molecules, the gap in r²SCAN+rVV10 was typically 35 to 45% narrower than by G₀W₀ in our tests."], "caution": "Some of these results are doubtful; see the notes after them.", "values": {"filled_shells": {"C 2p": {"electrons_per_atom": 2.8, "centre_eV": -4.32, "lower_mark_eV": -8.3, "upper_mark_eV": -1.5}, "H 1s": {"electrons_per_atom": 0.7, "centre_eV": -4.76, "lower_mark_eV": -9.5, "upper_mark_eV": -1.9}, "O 2p": {"electrons_per_atom": 4.6, "centre_eV": -3.69, "lower_mark_eV": -7.8, "upper_mark_eV": -1.3}, "N 2p": {"electrons_per_atom": 4.0, "centre_eV": -5.0, "lower_mark_eV": -10.0, "upper_mark_eV": -0.4}, "S 3p": {"electrons_per_atom": 1.4, "centre_eV": -7.04, "lower_mark_eV": -10.2, "upper_mark_eV": -3.4}}, "shares_within_0.3_eV_of_the_valence_band_top_percent": {"C 2p": 43, "N 2p": 26, "O 2p": 23, "H 1s": 5, "the rest": 3}, "shares_within_0.3_eV_of_the_conduction_band_bottom_percent": {"C 2p": 53, "O 2p": 31, "H 1s": 10, "the rest": 6}, "shares_of_the_highest_filled_state_percent": {"C 2p": 43, "N 2p": 27, "O 2p": 22, "H 1s": 5, "the rest": 3}, "shares_of_the_lowest_empty_state_percent": {"C 2p": 52, "O 2p": 30, "H 1s": 10, "the rest": 7}}, "structure": {"cell": {"a": 7.513, "b": 8.604, "c": 9.879, "alpha": 76.01, "beta": 77.97, "gamma": 69.75}, "sites": [["C", "2i", -0.0008, 0.1143, 0.26], ["C", "2i", 0.1127, 0.7686, 0.8571], ["C", "2i", 0.1714, 0.9762, 0.2055], ["C", "2i", 0.2356, 0.739, 0.4291], ["C", "2i", 0.297, 0.8735, 0.3177], ["C", "2i", 0.3333, 0.4041, 0.1267], ["C", "2i", 0.3621, 0.4631, 0.2477], ["C", "2i", 0.401, 0.967, 0.3688], ["C", "2i", 0.4022, 0.6897, 0.3185], ["C", "2i", 0.4247, 0.0047, 0.7296], ["H", "2i", 0.0221, 0.7043, 0.9344], ["H", "2i", 0.0449, 0.1904, 0.3117], ["H", "2i", 0.0918, 0.9459, 0.6585], ["H", "2i", 0.1085, 0.7119, 0.4194], ["H", "2i", 0.1205, 0.8935, 0.1655], ["H", "2i", 0.1625, 0.8381, 0.9128], ["H", "2i", 0.2371, 0.6723, 0.8157], ["H", "2i", 0.2439, 0.5066, 0.0581], ["H", "2i", 0.2566, 0.0329, 0.1156], ["H", "2i", 0.2645, 0.7214, 0.5355], ["H", "2i", 0.2681, 0.3041, 0.1649], ["H", "2i", 0.3018, 0.0899, 0.387], ["H", "2i", 0.3938, 0.4107, 0.5411], ["H", "2i", 0.3915, 0.8995, 0.7097], ["H", "2i", 0.4472, 0.8992, 0.4705], ["H", "2i", 0.4403, 0.9827, 0.8408], ["H", "2i", 0.4716, 0.3548, 0.0642], ["O", "2i", 0.0583, 0.4311, 0.7049], ["O", "2i", 0.2518, 0.1468, 0.703], ["O", "2i", 0.2751, 0.2813, 0.8881], ["O", "2i", 0.3712, 0.6218, 0.211], ["O", "2i", 0.3815, 0.3785, 0.3648], ["N", "2i", 0.4072, 0.3856, 0.6462], ["S", "2i", 0.2364, 0.318, 0.7459]], "relaxed_in": "r²SCAN+rVV10", "starting_structure": "a measured one from the Crystallography Open Database"}, "ground_state": {"method": "r²SCAN+rVV10", "program": "our DFT code", "energy_above_hull_meV_per_atom": 204, "magnetic_order": "none"}, "notes_on_the_results": {"notes": ["What a shell has below the lowest energy that is counted, as in the 2s bands of N, O and F, is left out, so its count can be short. That limit may run through a band here, so the marks and centres of N 2p and S 3p may depend on it.", "The remaining notes are on the crystal's structure and ground state.", "Its volume ends 6% smaller than in the measured structure from which it began. The calculation leaves out thermal and zero-point expansion."]}, "run_times": {"this_property": ["Our DFT code, r²SCAN+rVV10 single point with density of states (68 atoms, 48 k-points, 336-point k-mesh for the density of states): 95 s on 16 vCPUs (AMD EPYC)."]}}